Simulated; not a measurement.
{"material": "Cu on AlAs(001)", "family": "semiconductors under one contact", "design": {"semiconductor": "AlAs", "face": "(001)", "contact": "Cu"}, "name": "Cu on AlAs(001)", "semiconductor": "AlAs", "semiconductor_face": "(001)", "contact": "Cu", "contact_structure": "fcc", "contact_space_group": "Fm-3m", "spin": "none, so any magnetic order is left out", "terminating_element": null, "segregated_element": null, "method": "Periodic cells of alternating semiconductor and contact, each with two interfaces and its own orientation of the contact, which takes the strain. The learned potential PET-MAD chose each cell's endings and arrangement. Our DFT code then relaxed all but the semiconductor's middle in r²SCAN (PAW, 480 eV). A barrier joins r²SCAN's Fermi level to the bulk's HSE06 band edges through the electrostatic potential in that middle, with spin–orbit coupling in the valence edge. It and the interface energy are means of the cell's two interfaces. The interface energy is against the bulk semiconductor and the strained contact, whose strain energy is the learned potential's, at the chemical potentials given, and against the pure element for any added atoms. A relaxation has settled once its forces are under 0.12 eV/Å and the next step promises under 0.03 eV, or once they are under 0.35 eV/Å and two steps have gained under 0.03 eV.", "check_against_measurements": {"summary": "The calculated electron barriers were compared with 84 published values, for cleanly laid metals and a few silicides on 16 semiconductors, and their difference between two semiconductors under one contact was 0.42 eV off (root mean square), or 0.38 eV without two partly finished cases. Diamond, SiC, GaN and ZnO were then set aside, as their barriers had been 0.6 to 1.2 eV off in separate checks of changing the contact, and on the other eleven it was 0.30 eV off, against 0.58 eV for predicting none, with barriers that were 0.16 eV too low on average, and nearly 0.4 eV on ZnS, ZnTe and CdTe. The difference between two contacts on one III–V crystal was worse than predicting none, and so was that between two nitrides or other such compounds on Si or Ge. On Ge, counting a later comparison, six of the seven contacts that were calculated under 0.35 eV measure 0.49 to 0.60. The ordered alloys, InAs, GaSb, AlSb, AlP, BP, BAs, BeTe, CdSe, the polar faces of CdS, compound contacts on any of these but Si and Ge, hole barriers, interface energies and the effect of changing the face are unchecked.", "properties": {"electron barrier": {"bar": "missed, with an error in a change of 0.42 eV, against a bar of 0.40 and 1.50 for predicting no change, once two partly finished cases are counted", "least_change_taken_as_resolved": "0.45 eV"}}, "failed": {"a barrier's change between two contacts on one III–V crystal": "an error in a change of 0.22 eV, against a bar of 0.40 and 0.17 for predicting no change", "a barrier's change between two nitrides or other such compounds on Si or Ge": "an error in a change of 0.36 eV, against a bar of 0.40 and 0.26 for predicting no change"}}, "notes": ["arsenic's chemical potential is against its layers as r²SCAN relaxed them, which lie much further apart than in grey arsenic", "every interface is clean and at 0 K; the search lets the outer 3 to 4 Å of each crystal mix, which for a reactive metal can take up most or all of the contact, as that may be only 11 Å thick", "the search is short and can miss the lowest arrangement, and the barriers have no image lowering or band bending", "the k-mesh is shifted to leave out the zone's centre, so states at a band's very edge aren't sampled; a negative barrier means that the Fermi level lies in the band, and its size is rough", "VASP supplied the band edges' small steps from the k-mesh to the true extrema, and the spin–orbit shift"], "caution": "Some of these results are doubtful; see the notes after them.", "electron_barrier_eV": 0.96, "hole_barrier_eV": 1.04, "hse06_band_gap_eV": 1.99, "interface_energy_J_per_m2": 1.37, "values_are": "means over the cells", "cells_without_a_result": 0, "barrier_standard_error_eV": 0.07, "barrier_standard_error_is": "from the 0.14 eV by which such a contact's cells usually scatter", "chemical_potentials_against_the_elements_eV": {"Al": -0.63, "As": -0.63, "Cu": 0.0}, "cells": [{"contact_face": "(100)", "contact_strains_percent": [0.4, 0.4], "area_angstrom2": 64.4, "formula": "Al30As32Cu82", "electron_barrier_eV": 0.97, "hole_barrier_eV": 1.02, "interface_energy_J_per_m2": 1.42, "rough_electron_barriers_at_the_semiconductors_upper_and_lower_faces_from_the_field_in_its_middle_eV": [1.05, 0.89], "k_mesh": [4, 4, 1], "largest_force_eV_per_angstrom": 0.037, "relaxation_settled": true, "thickest_mixed_layer_angstrom": 0.0, "contact_atoms": 82, "contact_atoms_over_3.6_angstrom_from_the_semiconductors": 58, "structure_from_the_learned_potential": {"lattice_angstrom": [[8.028, 0.0, 0.0], [0.0, 8.028, 0.0], [-1.567, 2.543, 36.637]], "species": ["Cu", "Cu", "Cu", "Cu", "Cu", "Cu", "Cu", "Cu", "Cu", "Cu", "Cu", "Cu", "Cu", "Cu", "Cu", "Cu", "Cu", "Cu", "Cu", "Cu", "Al", "Al", "As", "As", "As", "As", "Al", "Al", "Al", "Al", "As", "As", "As", "As", "Al", "Al", "Al", "Al", "As", "As", "As", "As", "Al", "Al", "Al", "Al", "As", "As", "As", "As", "Al", "Al", "Al", "Al", "As", "As", "As", "As", "Al", "Al", "Al", "Al", "As", "As", "As", "As", "Al", "Al", "Al", "Al", "As", "As", "As", "As", "Al", "Al", "Al", "Al", "As", "As", "As", "As", "Cu", "Cu", "Cu", "Cu", "Cu", "Cu", "Cu", "Cu", "Cu", "Cu", "Cu", "Cu", "Cu", "Cu", "Cu", "Cu", "Cu", "Cu", "Cu", "Cu", "Cu", "Cu", "Cu", "Cu", "Cu", "Cu", "Cu", "Cu", "Cu", "Cu", "Cu", "Cu", "Cu", "Cu", "Cu", "Cu", "Cu", "Cu", "Cu", "Cu", "Cu", "Cu", "Cu", "Cu", "Cu", "Cu", "Cu", "Cu", "Cu", "Cu", "Cu", "Cu", "Cu", "Cu", "Cu", "Cu", "Cu", "Cu", "Cu", "Cu", "Cu", "Cu"], "cartesian_positions_angstrom": [[2.039, 4.057, -12.577], [6.006, 7.956, -12.575], [2.792, 1.583, -12.565], [5.256, 2.395, -12.563], [0.407, 0.783, -12.573], [7.633, 3.202, -12.572], [1.201, 6.416, -12.528], [6.844, 5.597, -12.529], [4.437, 4.856, -12.481], [3.608, 7.155, -12.479], [3.653, 3.198, -10.851], [4.394, 0.774, -10.842], [1.166, 2.473, -10.835], [6.878, 1.512, -10.824], [7.625, 7.193, -10.769], [0.422, 4.819, -10.767], [6.094, 3.959, -10.777], [1.949, 0.031, -10.775], [5.283, 6.375, -10.6], [2.763, 5.636, -10.605], [5.319, 2.265, -9.079], [2.709, 1.741, -9.073], [6.184, 7.99, -8.717], [1.844, 4.043, -8.711], [5.944, 4.51, -8.456], [2.084, 7.524, -8.453], [4.135, 7.97, -7.147], [3.892, 4.066, -7.15], [0.071, 7.986, -7.105], [7.953, 4.051, -7.104], [4.013, 6.016, -5.653], [4.015, 2.005, -5.738], [8.027, 6.019, -5.647], [8.027, 2.005, -5.726], [6.021, 2.007, -4.257], [6.021, 6.021, -4.257], [2.007, 2.007, -4.257], [2.007, 6.021, -4.257], [6.021, 4.014, -2.838], [6.021, 0.0, -2.838], [2.007, 4.014, -2.838], [2.007, 0.0, -2.838], [0.0, 0.0, -1.419], [0.0, 4.014, -1.419], [4.014, 0.0, -1.419], [4.014, 4.014, -1.419], [0.0, 2.007, 0.0], [0.0, 6.021, 0.0], [4.014, 2.007, 0.0], [4.014, 6.021, 0.0], [2.007, 6.021, 1.419], [2.007, 2.007, 1.419], [6.021, 6.021, 1.419], [6.021, 2.007, 1.419], [2.007, 0.0, 2.838], [2.007, 4.014, 2.838], [6.021, 0.0, 2.838], [6.021, 4.014, 2.838], [4.014, 4.014, 4.257], [4.014, 0.0, 4.257], [8.028, 4.014, 4.257], [8.028, 0.0, 4.257], [4.027, 6.02, 5.685], [4.001, 2.006, 5.678], [8.014, 6.02, 5.678], [8.041, 2.007, 5.685], [6.016, 2.008, 7.072], [2.002, 6.022, 7.072], [2.011, 2.002, 7.13], [6.025, 6.016, 7.13], [6.028, 0.032, 8.521], [2.014, 4.046, 8.521], [2.005, 7.991, 8.531], [6.019, 3.977, 8.531], [0.009, 4.005, 9.946], [4.023, 8.018, 9.946], [4.012, 4.023, 9.97], [-0.002, 0.012, 9.97], [7.716, 5.996, 11.329], [3.702, 1.981, 11.329], [4.332, 6.05, 11.417], [0.319, 2.038, 11.418], [6.017, 1.803, 11.676], [2.003, 5.816, 11.676], [6.071, 5.766, 13.22], [2.058, 1.75, 13.222], [1.235, 4.146, 13.425], [5.248, 0.134, 13.425], [6.878, 3.33, 13.426], [2.865, 7.343, 13.426], [7.652, 0.906, 13.454], [3.638, 4.921, 13.454], [0.458, 6.55, 13.499], [4.472, 2.538, 13.499], [1.269, 0.142, 15.161], [5.283, 4.156, 15.161], [2.839, 3.334, 15.18], [6.853, 7.348, 15.18], [7.634, 4.934, 15.184], [3.621, 0.92, 15.184], [0.475, 2.531, 15.19], [4.49, 6.546, 15.19], [2.049, 5.735, 15.219], [6.063, 1.722, 15.22], [1.239, 4.139, 16.982], [6.87, 3.33, 16.976], [4.455, 2.535, 16.957], [2.053, 1.731, 16.976], [0.44, 6.548, 16.957], [6.067, 5.744, 16.978], [3.666, 4.937, 16.965], [7.679, 0.924, 16.966], [5.254, 0.124, 16.983], [2.856, 7.342, 16.974], [7.67, 4.94, 18.756], [5.263, 4.133, 18.75], [2.856, 3.337, 18.747], [0.447, 2.531, 18.756], [6.87, 7.348, 18.749], [4.458, 6.539, 18.756], [2.05, 5.739, 18.748], [6.065, 1.728, 18.749], [3.656, 0.926, 18.75], [1.25, 0.12, 18.744], [6.062, 5.741, 20.532], [3.653, 4.935, 20.536], [1.255, 4.137, 20.537], [6.873, 3.332, 20.532], [5.261, 0.12, 20.522], [2.852, 7.343, 20.524], [0.452, 6.544, 20.526], [4.456, 2.529, 20.525], [2.055, 1.73, 20.524], [7.674, 0.924, 20.522], [4.454, 6.557, 22.313], [2.065, 5.752, 22.328], [7.676, 4.948, 22.299], [5.261, 4.124, 22.298], [3.653, 0.91, 22.3], [1.257, 0.135, 22.3], [6.871, 7.353, 22.295], [2.846, 3.318, 22.326], [0.454, 2.514, 22.314], [6.065, 1.718, 22.295]]}, "structure_relaxed_in_r2scan": {"lattice_angstrom": [[8.028, 0.0, 0.0], [0.0, 8.028, 0.0], [-1.577, 2.536, 36.788]], "species": ["Cu", "Cu", "Cu", "Cu", "Cu", "Cu", "Cu", "Cu", "Cu", "Cu", "Cu", "Cu", "Cu", "Cu", "Cu", "Cu", "Cu", "Cu", "Cu", "Cu", "Al", "Al", "As", "As", "As", "As", "Al", "Al", "Al", "Al", "As", "As", "As", "As", "Al", "Al", "Al", "Al", "As", "As", "As", "As", "Al", "Al", "Al", "Al", "As", "As", "As", "As", "Al", "Al", "Al", "Al", "As", "As", "As", "As", "Al", "Al", "Al", "Al", "As", "As", "As", "As", "Al", "Al", "Al", "Al", "As", "As", "As", "As", "Al", "Al", "Al", "Al", "As", "As", "As", "As", "Cu", "Cu", "Cu", "Cu", "Cu", "Cu", "Cu", "Cu", "Cu", "Cu", "Cu", "Cu", "Cu", "Cu", "Cu", "Cu", "Cu", "Cu", "Cu", "Cu", "Cu", "Cu", "Cu", "Cu", "Cu", "Cu", "Cu", "Cu", "Cu", "Cu", "Cu", "Cu", "Cu", "Cu", "Cu", "Cu", "Cu", "Cu", "Cu", "Cu", "Cu", "Cu", "Cu", "Cu", "Cu", "Cu", "Cu", "Cu", "Cu", "Cu", "Cu", "Cu", "Cu", "Cu", "Cu", "Cu", "Cu", "Cu", "Cu", "Cu", "Cu", "Cu"], "cartesian_positions_angstrom": [[2.045, 4.057, -12.59], [6.014, 7.968, -12.588], [2.79, 1.589, -12.593], [5.263, 2.401, -12.585], [0.403, 0.785, -12.593], [7.644, 3.212, -12.592], [1.204, 6.422, -12.551], [6.847, 5.602, -12.554], [4.44, 4.856, -12.506], [3.613, 7.17, -12.503], [3.653, 3.205, -10.858], [4.395, 0.787, -10.854], [1.162, 2.472, -10.828], [6.887, 1.526, -10.819], [7.636, 7.191, -10.764], [0.413, 4.833, -10.768], [6.098, 3.964, -10.783], [1.952, 0.031, -10.783], [5.284, 6.379, -10.61], [2.769, 5.637, -10.616], [5.318, 2.255, -9.052], [2.718, 1.753, -9.049], [6.158, 7.962, -8.72], [1.866, 4.071, -8.718], [5.958, 4.525, -8.459], [2.071, 7.514, -8.456], [4.127, 7.98, -7.149], [3.903, 4.061, -7.153], [0.055, 7.991, -7.118], [7.971, 4.047, -7.116], [4.014, 6.02, -5.653], [4.013, 2.009, -5.713], [8.027, 6.02, -5.652], [8.026, 2.006, -5.723], [6.021, 2.007, -4.257], [6.021, 6.021, -4.257], [2.007, 2.007, -4.257], [2.007, 6.021, -4.257], [6.021, 4.014, -2.838], [6.021, 0.0, -2.838], [2.007, 4.014, -2.838], [2.007, 0.0, -2.838], [0.0, 0.0, -1.419], [0.0, 4.014, -1.419], [4.014, 0.0, -1.419], [4.014, 4.014, -1.419], [0.0, 2.007, 0.0], [0.0, 6.021, 0.0], [4.014, 2.007, 0.0], [4.014, 6.021, 0.0], [2.007, 6.021, 1.419], [2.007, 2.007, 1.419], [6.021, 6.021, 1.419], [6.021, 2.007, 1.419], [2.007, 0.0, 2.838], [2.007, 4.014, 2.838], [6.021, 0.0, 2.838], [6.021, 4.014, 2.838], [4.014, 4.014, 4.257], [4.014, 0.0, 4.257], [8.028, 4.014, 4.257], [8.028, 0.0, 4.257], [4.026, 6.02, 5.675], [4.002, 2.005, 5.665], [8.015, 6.019, 5.667], [8.04, 2.006, 5.674], [6.015, 2.001, 7.062], [2.001, 6.016, 7.064], [2.013, 1.999, 7.113], [6.026, 6.013, 7.114], [6.026, 0.023, 8.506], [2.012, 4.035, 8.503], [2.005, 7.992, 8.511], [6.018, 3.976, 8.506], [0.002, 4.0, 9.932], [4.017, 8.01, 9.938], [4.016, 4.02, 9.952], [0.002, 0.01, 9.956], [7.74, 5.994, 11.302], [3.723, 1.98, 11.306], [4.334, 6.037, 11.39], [0.316, 2.034, 11.395], [6.029, 1.806, 11.665], [2.017, 5.83, 11.666], [6.076, 5.77, 13.188], [2.059, 1.756, 13.189], [1.245, 4.15, 13.389], [5.262, 0.137, 13.399], [6.878, 3.342, 13.396], [2.868, 7.36, 13.401], [7.658, 0.912, 13.432], [3.645, 4.931, 13.43], [0.457, 6.554, 13.478], [4.476, 2.54, 13.478], [1.27, 0.145, 15.144], [5.285, 4.162, 15.142], [2.845, 3.341, 15.158], [6.86, 7.353, 15.162], [7.637, 4.932, 15.159], [3.625, 0.921, 15.16], [0.479, 2.54, 15.15], [4.497, 6.555, 15.152], [2.053, 5.737, 15.198], [6.068, 1.725, 15.204], [1.24, 4.139, 16.978], [6.871, 3.329, 16.976], [4.456, 2.536, 16.965], [2.053, 1.736, 16.968], [0.442, 6.546, 16.965], [6.068, 5.751, 16.974], [3.675, 4.944, 16.958], [7.686, 0.931, 16.964], [5.256, 0.127, 16.984], [2.861, 7.342, 16.97], [7.672, 4.942, 18.784], [5.267, 4.139, 18.768], [2.852, 3.34, 18.765], [0.445, 2.532, 18.785], [6.87, 7.351, 18.767], [4.455, 6.539, 18.784], [2.055, 5.738, 18.774], [6.067, 1.728, 18.78], [3.656, 0.928, 18.777], [1.258, 0.124, 18.76], [6.06, 5.747, 20.579], [3.656, 4.929, 20.587], [1.247, 4.137, 20.594], [6.873, 3.331, 20.583], [5.257, 0.119, 20.575], [2.853, 7.341, 20.579], [0.458, 6.55, 20.572], [4.454, 2.534, 20.57], [2.054, 1.737, 20.576], [7.675, 0.919, 20.569], [4.452, 6.555, 22.399], [2.062, 5.75, 22.413], [7.668, 4.951, 22.382], [5.263, 4.126, 22.381], [3.649, 0.913, 22.387], [1.256, 0.135, 22.388], [6.876, 7.353, 22.379], [2.846, 3.318, 22.416], [0.442, 2.511, 22.399], [6.057, 1.717, 22.373]]}}, {"contact_face": "(100)", "contact_strains_percent": [-1.6, -1.6], "area_angstrom2": 80.6, "formula": "Al41As45Cu104", "electron_barrier_eV": 0.96, "hole_barrier_eV": 1.03, "interface_energy_J_per_m2": 1.38, "rough_electron_barriers_at_the_semiconductors_upper_and_lower_faces_from_the_field_in_its_middle_eV": [0.87, 1.05], "k_mesh": [4, 4, 1], "largest_force_eV_per_angstrom": 0.023, "relaxation_settled": true, "thickest_mixed_layer_angstrom": 0.2, "contact_atoms": 104, "contact_atoms_over_3.6_angstrom_from_the_semiconductors": 72, "structure_from_the_learned_potential": {"lattice_angstrom": [[4.014, 8.028, 0.0], [-8.028, 4.014, 0.0], [1.516, 0.274, 39.229]], "species": ["Cu", "Cu", "Cu", "Cu", "Cu", "Cu", "Cu", "Cu", "Cu", "Cu", "Cu", "Cu", "Cu", "Cu", "Cu", "Cu", "Cu", "Cu", "Cu", "Cu", "Cu", "Cu", "Cu", "Cu", "Cu", "Cu", "Cu", "Cu", "As", "As", "As", "As", "As", "Al", "Al", "Al", "Al", "Al", "As", "As", "As", "As", "As", "Al", "Al", "Al", "Al", "Al", "As", "As", "As", "As", "As", "Al", "Al", "Al", "Al", "Al", "As", "As", "As", "As", "As", "Al", "Al", "Al", "Al", "Al", "As", "As", "As", "As", "As", "Al", "Al", "Al", "Al", "Al", "As", "As", "As", "As", "As", "Al", "Al", "Al", "Al", "Al", "As", "As", "As", "As", "As", "Al", "Al", "Al", "Al", "Al", "As", "As", "As", "As", "As", "Al", "Al", "Al", "Al", "Al", "As", "As", "As", "As", "As", "Cu", "Cu", "Cu", "Cu", "Cu", "Cu", "Cu", "Cu", "Al", "Cu", "Cu", "Cu", "Cu", "Cu", "Cu", "Cu", "Cu", "Cu", "Cu", "Cu", "Cu", "Cu", "Cu", "Cu", "Cu", "Cu", "Cu", "Cu", "Cu", "Cu", "Cu", "Cu", "Cu", "Cu", "Cu", "Cu", "Cu", "Cu", "Cu", "Cu", "Cu", "Cu", "Cu", "Cu", "Cu", "Cu", "Cu", "Cu", "Cu", "Cu", "Cu", "Cu", "Cu", "Cu", "Cu", "Cu", "Cu", "Cu", "Cu", "Cu", "Cu", "Cu", "Cu", "Cu", "Cu", "Cu", "Cu", "Cu", "Cu", "Cu", "Cu", "Cu", "Cu", "Cu", "Cu", "Cu", "Cu"], "cartesian_positions_angstrom": [[-0.191, 7.626, -15.276], [-3.613, 8.538, -15.265], [-2.36, 6.358, -15.265], [-1.442, 9.809, -15.262], [-4.56, 5.129, -15.204], [-3.258, 3.003, -15.205], [3.191, 6.711, -15.18], [1.992, 8.831, -15.173], [1.051, 5.439, -15.174], [0.112, 2.055, -15.142], [-1.125, 4.212, -15.159], [-5.808, 7.334, -15.15], [-6.678, 3.926, -15.146], [-4.065, 6.844, -13.51], [0.242, 9.304, -13.509], [-1.918, 8.072, -13.488], [-0.693, 5.993, -13.476], [-3.069, 10.189, -13.462], [-1.598, 2.477, -13.359], [-2.827, 4.694, -13.358], [1.472, 7.152, -13.366], [-6.236, 5.648, -13.311], [-5.255, 9.025, -13.338], [-4.944, 3.46, -13.317], [-0.316, 0.255, -13.174], [0.509, 3.85, -13.157], [-0.253, 7.846, -11.603], [-3.616, 8.207, -11.55], [0.022, 2.039, -11.522], [-3.958, 5.834, -11.373], [-4.094, 10.503, -11.337], [-4.058, 2.182, -11.343], [0.056, 5.54, -11.29], [-6.014, 5.982, -10.005], [-1.99, 2.056, -10.003], [-2.056, 10.07, -9.95], [-1.971, 5.963, -9.93], [2.003, 6.027, -9.913], [-2.012, 8.024, -8.556], [1.987, 8.07, -8.547], [-5.984, 7.992, -8.545], [-6.04, 4.029, -8.503], [-1.99, 3.987, -8.48], [3.991, 8.037, -7.099], [-0.004, 8.048, -7.108], [0.032, 4.008, -7.099], [-4.018, 4.01, -7.093], [-4.005, 8.008, -7.098], [-0.008, 10.035, -5.674], [-4.009, 6.015, -5.674], [-4.017, 10.03, -5.693], [0.002, 2.008, -5.674], [0.006, 6.029, -5.695], [2.007, 6.021, -4.257], [-2.007, 2.007, -4.257], [-2.007, 6.021, -4.257], [-2.007, 10.034, -4.257], [-6.021, 6.021, -4.257], [2.007, 8.028, -2.838], [-2.007, 4.014, -2.838], [-2.007, 8.028, -2.838], [-6.021, 4.014, -2.838], [2.007, 4.014, -2.838], [-4.014, 8.028, -1.419], [4.014, 8.028, -1.419], [0.0, 4.014, -1.419], [0.0, 8.028, -1.419], [-4.014, 4.014, -1.419], [-4.014, 10.034, 0.0], [0.0, 2.007, 0.0], [0.0, 6.021, 0.0], [-4.014, 2.007, 0.0], [-4.014, 6.021, 0.0], [-2.007, 6.021, 1.419], [-2.007, 10.034, 1.419], [-6.021, 6.021, 1.419], [2.007, 6.021, 1.419], [-2.007, 2.007, 1.419], [-2.007, 8.028, 2.838], [-6.021, 4.014, 2.838], [2.007, 4.014, 2.838], [2.007, 8.028, 2.838], [-2.007, 4.014, 2.838], [0.0, 4.014, 4.257], [0.0, 8.028, 4.257], [-4.014, 4.014, 4.257], [-4.014, 8.028, 4.257], [0.0, 0.0, 4.257], [-0.0, 6.021, 5.682], [-4.014, 2.007, 5.704], [-4.012, 6.02, 5.681], [-4.011, 10.033, 5.68], [-0.004, 2.007, 5.68], [-6.024, 5.989, 7.084], [-2.006, 6.018, 7.09], [2.01, 6.058, 7.089], [-2.02, 10.008, 7.112], [-1.993, 2.035, 7.114], [-6.02, 8.027, 8.451], [-6.054, 3.98, 8.535], [2.029, 8.065, 8.541], [-1.971, 7.988, 8.555], [-2.029, 4.05, 8.562], [-4.034, 7.928, 9.869], [0.033, 4.137, 9.891], [-4.063, 3.888, 9.958], [0.04, 8.129, 9.984], [-0.005, 0.004, 10.013], [-4.473, 5.931, 11.287], [-0.119, 2.179, 11.306], [-3.907, 9.871, 11.314], [0.481, 6.112, 11.32], [-0.028, 10.028, 11.597], [-2.113, 2.901, 12.856], [-1.894, 9.061, 12.906], [-6.309, 6.224, 12.919], [2.331, 5.862, 12.928], [0.112, 4.328, 12.98], [1.153, 8.22, 13.013], [-4.142, 7.723, 12.989], [-5.01, 3.919, 13.01], [-2.843, 5.376, 13.05], [-0.849, 6.732, 13.15], [-3.306, 11.035, 13.232], [-0.56, 1.04, 13.266], [-5.973, 8.048, 14.766], [-2.533, 7.175, 14.834], [-4.686, 5.896, 14.824], [-3.817, 9.28, 14.868], [0.832, 6.195, 14.886], [-3.446, 3.714, 14.9], [-0.067, 2.793, 14.894], [2.938, 7.421, 14.922], [-6.798, 4.649, 14.917], [-1.315, 4.919, 14.913], [-0.403, 8.394, 14.94], [-1.603, 10.52, 14.969], [-2.264, 1.56, 14.998], [-1.77, 3.26, 16.747], [-3.012, 5.447, 16.711], [-5.147, 4.204, 16.742], [-6.392, 6.361, 16.695], [0.393, 4.496, 16.709], [-0.861, 6.652, 16.719], [-2.104, 8.823, 16.735], [-4.254, 7.584, 16.68], [2.536, 5.716, 16.702], [1.291, 7.881, 16.765], [-3.943, 2.036, 16.766], [-3.338, 10.976, 16.725], [-0.52, 1.098, 16.733], [-1.312, 4.964, 18.55], [-2.555, 7.125, 18.544], [-4.71, 5.9, 18.543], [-5.942, 8.046, 18.535], [0.846, 6.185, 18.554], [-0.398, 8.352, 18.566], [-1.63, 10.524, 18.56], [-3.794, 9.277, 18.545], [3.009, 7.426, 18.549], [-2.232, 1.562, 18.563], [-3.469, 3.736, 18.564], [-6.864, 4.655, 18.541], [-0.067, 2.801, 18.547], [-0.853, 6.652, 20.378], [-2.097, 8.819, 20.376], [-4.254, 7.584, 20.38], [2.547, 5.723, 20.371], [1.319, 7.891, 20.374], [-3.938, 2.033, 20.372], [-5.176, 4.199, 20.377], [-3.322, 10.987, 20.37], [-0.528, 1.102, 20.378], [-1.765, 3.262, 20.372], [-3.017, 5.432, 20.372], [-6.404, 6.351, 20.374], [0.391, 4.491, 20.376], [-0.387, 8.358, 22.161], [-1.636, 10.536, 22.194], [-3.793, 9.286, 22.196], [3.025, 7.425, 22.19], [-2.219, 1.579, 22.196], [-3.472, 3.735, 22.184], [-4.724, 5.892, 22.217], [-6.858, 4.659, 22.224], [-0.056, 2.794, 22.215], [-1.314, 4.95, 22.186], [-2.571, 7.11, 22.207], [-5.95, 8.04, 22.223], [0.867, 6.176, 22.195]]}, "structure_relaxed_in_r2scan": {"lattice_angstrom": [[4.014, 8.028, 0.0], [-8.028, 4.014, 0.0], [1.508, 0.26, 39.208]], "species": ["Cu", "Cu", "Cu", "Cu", "Cu", "Cu", "Cu", "Cu", "Cu", "Cu", "Cu", "Cu", "Cu", "Cu", "Cu", "Cu", "Cu", "Cu", "Cu", "Cu", "Cu", "Cu", "Cu", "Cu", "Cu", "Cu", "Cu", "Cu", "As", "As", "As", "As", "As", "Al", "Al", "Al", "Al", "Al", "As", "As", "As", "As", "As", "Al", "Al", "Al", "Al", "Al", "As", "As", "As", "As", "As", "Al", "Al", "Al", "Al", "Al", "As", "As", "As", "As", "As", "Al", "Al", "Al", "Al", "Al", "As", "As", "As", "As", "As", "Al", "Al", "Al", "Al", "Al", "As", "As", "As", "As", "As", "Al", "Al", "Al", "Al", "Al", "As", "As", "As", "As", "As", "Al", "Al", "Al", "Al", "Al", "As", "As", "As", "As", "As", "Al", "Al", "Al", "Al", "Al", "As", "As", "As", "As", "As", "Cu", "Cu", "Cu", "Cu", "Cu", "Cu", "Cu", "Cu", "Al", "Cu", "Cu", "Cu", "Cu", "Cu", "Cu", "Cu", "Cu", "Cu", "Cu", "Cu", "Cu", "Cu", "Cu", "Cu", "Cu", "Cu", "Cu", "Cu", "Cu", "Cu", "Cu", "Cu", "Cu", "Cu", "Cu", "Cu", "Cu", "Cu", "Cu", "Cu", "Cu", "Cu", "Cu", "Cu", "Cu", "Cu", "Cu", "Cu", "Cu", "Cu", "Cu", "Cu", "Cu", "Cu", "Cu", "Cu", "Cu", "Cu", "Cu", "Cu", "Cu", "Cu", "Cu", "Cu", "Cu", "Cu", "Cu", "Cu", "Cu", "Cu", "Cu", "Cu", "Cu", "Cu", "Cu", "Cu", "Cu"], "cartesian_positions_angstrom": [[-0.193, 7.639, -15.274], [-3.609, 8.541, -15.259], [-2.362, 6.371, -15.258], [-1.442, 9.817, -15.261], [-4.554, 5.137, -15.198], [-3.261, 3.012, -15.202], [3.192, 6.71, -15.174], [2.0, 8.835, -15.173], [1.049, 5.447, -15.165], [0.113, 2.065, -15.12], [-1.12, 4.218, -15.157], [-5.81, 7.34, -15.151], [-6.679, 3.933, -15.144], [-4.06, 6.851, -13.511], [0.245, 9.315, -13.515], [-1.912, 8.08, -13.475], [-0.694, 6.007, -13.481], [-3.074, 10.183, -13.462], [-1.603, 2.481, -13.348], [-2.818, 4.683, -13.346], [1.476, 7.164, -13.364], [-6.233, 5.657, -13.308], [-5.266, 9.025, -13.334], [-4.961, 3.476, -13.305], [-0.316, 0.24, -13.168], [0.508, 3.875, -13.135], [-0.239, 7.872, -11.609], [-3.616, 8.196, -11.556], [0.025, 2.036, -11.546], [-3.955, 5.82, -11.376], [-4.091, 10.477, -11.331], [-4.067, 2.2, -11.34], [0.05, 5.579, -11.284], [-6.021, 5.976, -10.019], [-1.982, 2.054, -10.021], [-2.061, 10.067, -9.952], [-1.974, 5.961, -9.937], [2.006, 6.02, -9.912], [-2.015, 8.019, -8.548], [1.997, 8.071, -8.55], [-5.997, 7.983, -8.547], [-6.039, 4.027, -8.502], [-1.993, 3.986, -8.483], [3.993, 8.036, -7.1], [-0.002, 8.046, -7.115], [0.026, 4.004, -7.099], [-4.019, 4.007, -7.094], [-4.01, 8.006, -7.102], [-0.007, 10.032, -5.671], [-4.01, 6.013, -5.67], [-4.018, 10.029, -5.687], [0.001, 2.006, -5.667], [0.006, 6.028, -5.691], [2.007, 6.021, -4.257], [-2.007, 2.007, -4.257], [-2.007, 6.021, -4.257], [-2.007, 10.034, -4.257], [-6.021, 6.021, -4.257], [2.007, 8.028, -2.838], [-2.007, 4.014, -2.838], [-2.007, 8.028, -2.838], [-6.021, 4.014, -2.838], [2.007, 4.014, -2.838], [-4.014, 8.028, -1.419], [4.014, 8.028, -1.419], [0.0, 4.014, -1.419], [0.0, 8.028, -1.419], [-4.014, 4.014, -1.419], [-4.014, 10.034, 0.0], [0.0, 2.007, 0.0], [0.0, 6.021, 0.0], [-4.014, 2.007, 0.0], [-4.014, 6.021, 0.0], [-2.007, 6.021, 1.419], [-2.007, 10.034, 1.419], [-6.021, 6.021, 1.419], [2.007, 6.021, 1.419], [-2.007, 2.007, 1.419], [-2.007, 8.028, 2.838], [-6.021, 4.014, 2.838], [2.007, 4.014, 2.838], [2.007, 8.028, 2.838], [-2.007, 4.014, 2.838], [0.0, 4.014, 4.257], [0.0, 8.028, 4.257], [-4.014, 4.014, 4.257], [-4.014, 8.028, 4.257], [0.0, 0.0, 4.257], [-0.001, 6.021, 5.678], [-4.011, 2.009, 5.698], [-4.012, 6.02, 5.676], [-4.013, 10.034, 5.673], [-0.002, 2.009, 5.673], [-6.023, 5.994, 7.085], [-2.007, 6.02, 7.096], [2.01, 6.055, 7.091], [-2.023, 10.011, 7.11], [-1.988, 2.039, 7.116], [-6.017, 8.029, 8.456], [-6.055, 3.987, 8.524], [2.027, 8.063, 8.531], [-1.974, 7.999, 8.549], [-2.03, 4.051, 8.561], [-4.031, 7.939, 9.879], [0.038, 4.136, 9.895], [-4.069, 3.901, 9.96], [0.04, 8.131, 9.981], [-0.006, 0.006, 10.007], [-4.42, 5.935, 11.299], [-0.106, 2.177, 11.31], [-3.896, 9.881, 11.323], [0.442, 6.124, 11.313], [-0.016, 10.039, 11.585], [-2.126, 2.911, 12.871], [-1.865, 9.06, 12.91], [-6.295, 6.208, 12.914], [2.314, 5.889, 12.915], [0.108, 4.32, 12.977], [1.155, 8.237, 13.029], [-4.146, 7.757, 12.986], [-5.014, 3.903, 13.022], [-2.825, 5.379, 13.071], [-0.841, 6.743, 13.157], [-3.309, 11.028, 13.244], [-0.559, 1.049, 13.265], [-5.971, 8.05, 14.763], [-2.53, 7.189, 14.846], [-4.685, 5.898, 14.82], [-3.822, 9.287, 14.876], [0.831, 6.194, 14.884], [-3.453, 3.714, 14.918], [-0.066, 2.79, 14.897], [2.937, 7.431, 14.925], [-6.798, 4.646, 14.919], [-1.314, 4.91, 14.927], [-0.402, 8.39, 14.954], [-1.604, 10.511, 14.978], [-2.26, 1.565, 15.01], [-1.77, 3.258, 16.756], [-3.018, 5.453, 16.712], [-5.156, 4.203, 16.745], [-6.392, 6.361, 16.692], [0.398, 4.493, 16.714], [-0.858, 6.645, 16.725], [-2.11, 8.825, 16.739], [-4.256, 7.583, 16.692], [2.533, 5.719, 16.705], [1.294, 7.879, 16.767], [-3.938, 2.035, 16.77], [-3.338, 10.974, 16.728], [-0.519, 1.101, 16.742], [-1.314, 4.962, 18.541], [-2.556, 7.126, 18.542], [-4.715, 5.897, 18.542], [-5.944, 8.045, 18.523], [0.846, 6.183, 18.56], [-0.401, 8.349, 18.55], [-1.633, 10.522, 18.561], [-3.797, 9.276, 18.546], [3.008, 7.423, 18.538], [-2.229, 1.556, 18.57], [-3.47, 3.738, 18.552], [-6.864, 4.654, 18.535], [-0.068, 2.802, 18.546], [-0.854, 6.651, 20.373], [-2.103, 8.818, 20.37], [-4.262, 7.578, 20.379], [2.546, 5.72, 20.363], [1.314, 7.887, 20.373], [-3.943, 2.031, 20.359], [-5.175, 4.197, 20.379], [-3.325, 10.986, 20.359], [-0.525, 1.098, 20.374], [-1.766, 3.261, 20.364], [-3.022, 5.428, 20.359], [-6.407, 6.35, 20.356], [0.39, 4.487, 20.378], [-0.392, 8.356, 22.144], [-1.641, 10.532, 22.181], [-3.797, 9.282, 22.186], [3.02, 7.418, 22.176], [-2.223, 1.572, 22.178], [-3.473, 3.732, 22.169], [-4.73, 5.888, 22.21], [-6.862, 4.657, 22.209], [-0.063, 2.785, 22.206], [-1.317, 4.949, 22.17], [-2.574, 7.105, 22.188], [-5.957, 8.031, 22.205], [0.864, 6.171, 22.192]]}}, {"contact_face": "(111)", "contact_strains_percent": [0.4, -3.4], "area_angstrom2": 80.6, "formula": "Al40As45Cu108", "electron_barrier_eV": 0.94, "hole_barrier_eV": 1.05, "interface_energy_J_per_m2": 1.28, "rough_electron_barriers_at_the_semiconductors_upper_and_lower_faces_from_the_field_in_its_middle_eV": [0.89, 0.99], "k_mesh": [4, 4, 1], "largest_force_eV_per_angstrom": 0.023, "relaxation_settled": true, "thickest_mixed_layer_angstrom": 0.0, "contact_atoms": 108, "contact_atoms_over_3.6_angstrom_from_the_semiconductors": 76, "structure_from_the_learned_potential": {"lattice_angstrom": [[4.014, 8.028, 0.0], [-8.028, 4.014, 0.0], [0.33, 4.727, 39.334]], "species": ["Cu", "Cu", "Cu", "Cu", "Cu", "Cu", "Cu", "Cu", "Cu", "Cu", "Cu", "Cu", "Cu", "Cu", "Cu", "Cu", "Cu", "Cu", "Cu", "Cu", "Cu", "Cu", "Cu", "Cu", "Cu", "Cu", "Cu", "Cu", "Cu", "Cu", "As", "Cu", "Cu", "As", "As", "As", "As", "Al", "Al", "Al", "Al", "Al", "As", "As", "As", "As", "As", "Al", "Al", "Al", "Al", "Al", "As", "As", "As", "As", "As", "Al", "Al", "Al", "Al", "Al", "As", "As", "As", "As", "As", "Al", "Al", "Al", "Al", "Al", "As", "As", "As", "As", "As", "Al", "Al", "Al", "Al", "Al", "As", "As", "As", "As", "As", "Al", "Al", "Al", "Al", "Al", "As", "As", "As", "As", "As", "Al", "Al", "Al", "Al", "Al", "As", "As", "As", "As", "As", "Al", "Al", "Al", "Al", "Al", "As", "As", "As", "As", "Cu", "As", "Cu", "Cu", "Cu", "Cu", "Cu", "Cu", "Cu", "Cu", "Cu", "Cu", "Cu", "Cu", "Cu", "Cu", "Cu", "Cu", "Cu", "Cu", "Cu", "Cu", "Cu", "Cu", "Cu", "Cu", "Cu", "Cu", "Cu", "Cu", "Cu", "Cu", "Cu", "Cu", "Cu", "Cu", "Cu", "Cu", "Cu", "Cu", "Cu", "Cu", "Cu", "Cu", "Cu", "Cu", "Cu", "Cu", "Cu", "Cu", "Cu", "Cu", "Cu", "Cu", "Cu", "Cu", "Cu", "Cu", "Cu", "Cu", "Cu", "Cu", "Cu", "Cu", "Cu", "Cu", "Cu", "Cu", "Cu", "Cu", "Cu", "Cu", "Cu", "Cu", "Cu", "Cu", "Cu"], "cartesian_positions_angstrom": [[0.989, 2.99, -15.572], [-4.623, 7.809, -15.562], [0.171, 9.412, -15.532], [-1.429, 2.19, -15.545], [1.524, 5.414, -15.542], [-4.119, 10.235, -15.536], [-2.745, 6.212, -15.539], [-7.59, 4.602, -15.525], [-0.887, 4.594, -15.521], [-2.235, 8.623, -15.505], [-0.349, 7.029, -15.505], [-3.308, 3.809, -15.505], [-5.176, 5.396, -15.498], [-5.706, 3.028, -15.45], [2.017, 7.828, -15.401], [-6.045, 8.022, -13.537], [-2.81, 2.402, -13.523], [-4.162, 6.443, -13.514], [0.114, 5.615, -13.506], [-1.252, 9.632, -13.486], [-0.423, 3.201, -13.492], [-3.639, 8.848, -13.476], [-6.565, 5.597, -13.463], [-2.294, 4.822, -13.458], [-1.764, 7.228, -13.45], [-3.116, 11.252, -13.425], [2.502, 6.435, -13.416], [-0.955, 0.797, -13.409], [-4.665, 3.993, -13.176], [0.604, 8.058, -13.143], [0.001, 10.038, -11.46], [0.566, 4.185, -11.45], [-4.618, 7.855, -11.433], [-0.008, 1.872, -11.39], [-4.012, 10.169, -11.381], [-3.997, 5.552, -11.329], [-0.018, 6.49, -11.308], [-1.994, 10.047, -9.981], [-2.025, 1.987, -9.977], [-6.028, 5.938, -9.965], [2.01, 6.099, -9.955], [-2.012, 6.018, -9.94], [2.009, 4.009, -8.594], [-2.038, 8.041, -8.541], [-1.978, 3.995, -8.542], [-6.015, 3.982, -8.489], [2.004, 8.056, -8.483], [-4.024, 8.037, -7.109], [0.012, 4.003, -7.111], [-3.99, 4.011, -7.099], [-0.024, 8.03, -7.099], [0.002, 0.0, -7.075], [-0.0, 10.034, -5.679], [-4.013, 6.026, -5.692], [-4.023, 10.028, -5.677], [0.009, 2.013, -5.677], [0.0, 6.014, -5.693], [2.007, 6.021, -4.257], [-2.007, 2.007, -4.257], [-2.007, 6.021, -4.257], [-2.007, 10.034, -4.257], [-6.021, 6.021, -4.257], [2.007, 8.028, -2.838], [-2.007, 4.014, -2.838], [-2.007, 8.028, -2.838], [-6.021, 4.014, -2.838], [2.007, 4.014, -2.838], [-4.014, 8.028, -1.419], [4.014, 8.028, -1.419], [0.0, 4.014, -1.419], [0.0, 8.028, -1.419], [-4.014, 4.014, -1.419], [-4.014, 10.034, 0.0], [0.0, 2.007, 0.0], [0.0, 6.021, 0.0], [-4.014, 2.007, 0.0], [-4.014, 6.021, 0.0], [-2.007, 6.021, 1.419], [-2.007, 10.034, 1.419], [-6.021, 6.021, 1.419], [2.007, 6.021, 1.419], [-2.007, 2.007, 1.419], [-2.007, 8.028, 2.838], [-6.021, 4.014, 2.838], [2.007, 4.014, 2.838], [2.007, 8.028, 2.838], [-2.007, 4.014, 2.838], [0.0, 4.014, 4.257], [0.0, 8.028, 4.257], [-4.014, 4.014, 4.257], [-4.014, 8.028, 4.257], [0.0, 0.0, 4.257], [0.008, 6.007, 5.687], [-3.997, 2.011, 5.694], [-4.02, 6.021, 5.663], [-4.025, 10.034, 5.697], [-0.008, 2.016, 5.689], [-2.019, 5.974, 7.067], [-6.015, 6.072, 7.076], [-2.002, 10.044, 7.089], [1.999, 6.022, 7.13], [-1.998, 2.003, 7.132], [-1.98, 7.981, 8.448], [-6.035, 4.076, 8.481], [2.004, 8.02, 8.574], [-2.027, 4.01, 8.569], [-6.005, 8.03, 8.591], [-3.919, 8.023, 9.928], [-0.042, 7.967, 9.955], [-4.079, 4.02, 9.962], [-8.0, 4.058, 9.966], [-0.014, 4.041, 10.007], [-0.663, 9.987, 11.314], [-3.4, 10.049, 11.328], [-0.526, 2.018, 11.364], [-3.849, 6.036, 11.379], [-6.201, 6.06, 11.416], [0.316, 6.03, 11.422], [-0.176, 8.197, 13.292], [1.715, 6.609, 13.316], [1.148, 4.22, 13.342], [-1.787, 0.997, 13.364], [-3.92, 11.426, 13.368], [-2.043, 9.82, 13.396], [-4.448, 9.034, 13.383], [-2.609, 7.385, 13.409], [-3.676, 2.588, 13.416], [-1.281, 3.388, 13.424], [-5.538, 4.238, 13.456], [-3.137, 4.993, 13.474], [-0.784, 5.796, 13.471], [-5.01, 6.639, 13.493], [0.601, 1.804, 13.517], [2.681, 7.624, 15.405], [-1.587, 8.425, 15.426], [2.152, 5.22, 15.436], [0.811, 9.222, 15.444], [-2.684, 3.616, 15.464], [0.284, 6.833, 15.462], [-0.27, 4.412, 15.478], [-6.958, 4.421, 15.492], [-4.0, 7.651, 15.502], [-3.454, 10.044, 15.485], [-5.082, 2.819, 15.498], [-6.422, 6.85, 15.508], [-2.137, 6.027, 15.526], [-4.552, 5.234, 15.547], [-0.817, 2.01, 15.532], [0.734, 5.446, 17.536], [0.19, 3.044, 17.581], [-0.346, 0.623, 17.556], [-4.884, 10.264, 17.531], [-1.134, 7.059, 17.561], [-1.683, 4.641, 17.573], [-2.226, 2.239, 17.562], [1.276, 7.855, 17.536], [-3.0, 8.664, 17.566], [-3.549, 6.263, 17.592], [-4.084, 3.846, 17.577], [-0.602, 9.459, 17.538], [-5.421, 7.866, 17.58], [-5.967, 5.456, 17.587], [-2.476, 11.074, 17.574], [-0.682, 5.673, 19.64], [-1.224, 3.267, 19.658], [-1.753, 0.855, 19.632], [1.727, 6.472, 19.622], [-2.554, 7.283, 19.661], [-3.092, 4.873, 19.66], [-3.624, 2.464, 19.65], [-0.143, 8.084, 19.633], [-4.423, 8.89, 19.654], [-4.966, 6.485, 19.671], [-5.494, 4.072, 19.653], [-2.014, 9.692, 19.649], [1.185, 4.072, 19.66], [0.654, 1.662, 19.652], [-3.892, 11.29, 19.641], [-2.098, 5.895, 21.74], [-2.625, 3.5, 21.756], [0.853, 9.109, 21.717], [0.31, 6.697, 21.712], [-3.975, 7.512, 21.76], [-4.507, 5.097, 21.741], [-5.027, 2.687, 21.736], [-1.56, 8.31, 21.724], [2.184, 5.096, 21.737], [-6.376, 6.711, 21.756], [-6.899, 4.295, 21.717], [-3.432, 9.915, 21.746], [-0.24, 4.298, 21.754], [-0.756, 1.881, 21.718], [2.725, 7.496, 21.705]]}, "structure_relaxed_in_r2scan": {"lattice_angstrom": [[4.014, 8.028, 0.0], [-8.028, 4.014, 0.0], [0.284, 4.742, 39.348]], "species": ["Cu", "Cu", "Cu", "Cu", "Cu", "Cu", "Cu", "Cu", "Cu", "Cu", "Cu", "Cu", "Cu", "Cu", "Cu", "Cu", "Cu", "Cu", "Cu", "Cu", "Cu", "Cu", "Cu", "Cu", "Cu", "Cu", "Cu", "Cu", "Cu", "Cu", "As", "Cu", "Cu", "As", "As", "As", "As", "Al", "Al", "Al", "Al", "Al", "As", "As", "As", "As", "As", "Al", "Al", "Al", "Al", "Al", "As", "As", "As", "As", "As", "Al", "Al", "Al", "Al", "Al", "As", "As", "As", "As", "As", "Al", "Al", "Al", "Al", "Al", "As", "As", "As", "As", "As", "Al", "Al", "Al", "Al", "Al", "As", "As", "As", "As", "As", "Al", "Al", "Al", "Al", "Al", "As", "As", "As", "As", "As", "Al", "Al", "Al", "Al", "Al", "As", "As", "As", "As", "As", "Al", "Al", "Al", "Al", "Al", "As", "As", "As", "As", "Cu", "As", "Cu", "Cu", "Cu", "Cu", "Cu", "Cu", "Cu", "Cu", "Cu", "Cu", "Cu", "Cu", "Cu", "Cu", "Cu", "Cu", "Cu", "Cu", "Cu", "Cu", "Cu", "Cu", "Cu", "Cu", "Cu", "Cu", "Cu", "Cu", "Cu", "Cu", "Cu", "Cu", "Cu", "Cu", "Cu", "Cu", "Cu", "Cu", "Cu", "Cu", "Cu", "Cu", "Cu", "Cu", "Cu", "Cu", "Cu", "Cu", "Cu", "Cu", "Cu", "Cu", "Cu", "Cu", "Cu", "Cu", "Cu", "Cu", "Cu", "Cu", "Cu", "Cu", "Cu", "Cu", "Cu", "Cu", "Cu", "Cu", "Cu", "Cu", "Cu", "Cu", "Cu", "Cu", "Cu"], "cartesian_positions_angstrom": [[1.006, 3.004, -15.563], [-4.616, 7.818, -15.57], [0.186, 9.418, -15.539], [-1.424, 2.2, -15.54], [1.538, 5.425, -15.545], [-4.098, 10.249, -15.536], [-2.73, 6.224, -15.545], [-7.578, 4.61, -15.526], [-0.879, 4.599, -15.543], [-2.219, 8.632, -15.516], [-0.332, 7.037, -15.507], [-3.299, 3.814, -15.502], [-5.161, 5.404, -15.513], [-5.694, 3.04, -15.45], [2.031, 7.837, -15.409], [-6.031, 8.028, -13.52], [-2.801, 2.402, -13.508], [-4.15, 6.437, -13.524], [0.117, 5.62, -13.522], [-1.241, 9.641, -13.49], [-0.418, 3.205, -13.496], [-3.63, 8.845, -13.486], [-6.547, 5.611, -13.462], [-2.276, 4.822, -13.463], [-1.76, 7.239, -13.454], [-3.105, 11.259, -13.409], [2.509, 6.433, -13.424], [-0.945, 0.8, -13.402], [-4.658, 3.995, -13.161], [0.613, 8.054, -13.133], [-0.011, 10.04, -11.462], [0.522, 4.17, -11.447], [-4.575, 7.878, -11.434], [-0.01, 1.863, -11.375], [-4.027, 10.182, -11.368], [-4.033, 5.577, -11.314], [-0.026, 6.464, -11.307], [-1.998, 10.03, -9.983], [-2.034, 1.997, -9.984], [-6.046, 5.935, -9.952], [2.004, 6.09, -9.951], [-2.029, 6.019, -9.946], [1.998, 4.007, -8.567], [-2.039, 8.035, -8.529], [-1.993, 3.999, -8.535], [-6.027, 3.972, -8.487], [1.992, 8.058, -8.487], [-4.029, 8.034, -7.102], [-0.002, 4.003, -7.105], [-4.002, 4.008, -7.102], [-0.026, 8.026, -7.099], [-0.008, -0.004, -7.082], [-0.001, 10.032, -5.674], [-4.015, 6.021, -5.683], [-4.023, 10.029, -5.669], [0.006, 2.007, -5.671], [-0.002, 6.014, -5.682], [2.007, 6.021, -4.257], [-2.007, 2.007, -4.257], [-2.007, 6.021, -4.257], [-2.007, 10.034, -4.257], [-6.021, 6.021, -4.257], [2.007, 8.028, -2.838], [-2.007, 4.014, -2.838], [-2.007, 8.028, -2.838], [-6.021, 4.014, -2.838], [2.007, 4.014, -2.838], [-4.014, 8.028, -1.419], [4.014, 8.028, -1.419], [0.0, 4.014, -1.419], [0.0, 8.028, -1.419], [-4.014, 4.014, -1.419], [-4.014, 10.034, 0.0], [0.0, 2.007, 0.0], [0.0, 6.021, 0.0], [-4.014, 2.007, 0.0], [-4.014, 6.021, 0.0], [-2.007, 6.021, 1.419], [-2.007, 10.034, 1.419], [-6.021, 6.021, 1.419], [2.007, 6.021, 1.419], [-2.007, 2.007, 1.419], [-2.007, 8.028, 2.838], [-6.021, 4.014, 2.838], [2.007, 4.014, 2.838], [2.007, 8.028, 2.838], [-2.007, 4.014, 2.838], [0.0, 4.014, 4.257], [0.0, 8.028, 4.257], [-4.014, 4.014, 4.257], [-4.014, 8.028, 4.257], [0.0, 0.0, 4.257], [0.009, 6.01, 5.678], [-3.992, 2.011, 5.684], [-4.017, 6.023, 5.658], [-4.024, 10.035, 5.686], [-0.003, 2.018, 5.678], [-2.016, 5.978, 7.068], [-6.013, 6.079, 7.077], [-1.999, 10.045, 7.08], [1.999, 6.025, 7.126], [-1.99, 2.008, 7.128], [-1.974, 7.992, 8.438], [-6.033, 4.073, 8.459], [2.009, 8.027, 8.56], [-2.017, 4.014, 8.559], [-6.004, 8.041, 8.583], [-3.913, 8.025, 9.922], [-0.038, 7.981, 9.95], [-4.078, 4.041, 9.943], [-7.99, 4.065, 9.954], [-0.012, 4.05, 10.021], [-0.658, 10.012, 11.287], [-3.377, 10.059, 11.302], [-0.522, 2.016, 11.361], [-3.843, 6.042, 11.361], [-6.197, 6.047, 11.434], [0.345, 6.054, 11.409], [-0.175, 8.175, 13.301], [1.721, 6.592, 13.314], [1.161, 4.191, 13.355], [-1.786, 0.977, 13.351], [-3.909, 11.414, 13.376], [-2.038, 9.801, 13.393], [-4.444, 9.022, 13.379], [-2.596, 7.374, 13.407], [-3.669, 2.57, 13.414], [-1.276, 3.373, 13.414], [-5.537, 4.218, 13.457], [-3.13, 4.977, 13.455], [-0.772, 5.783, 13.456], [-4.994, 6.627, 13.493], [0.61, 1.79, 13.533], [2.682, 7.611, 15.407], [-1.585, 8.412, 15.434], [2.16, 5.206, 15.437], [0.812, 9.209, 15.444], [-2.679, 3.605, 15.467], [0.287, 6.817, 15.465], [-0.268, 4.4, 15.475], [-6.955, 4.407, 15.503], [-3.997, 7.638, 15.506], [-3.451, 10.029, 15.489], [-5.083, 2.806, 15.5], [-6.415, 6.837, 15.524], [-2.128, 6.01, 15.524], [-4.551, 5.216, 15.538], [-0.818, 1.991, 15.53], [0.737, 5.445, 17.536], [0.184, 3.046, 17.575], [-0.345, 0.622, 17.568], [-4.885, 10.264, 17.536], [-1.133, 7.059, 17.565], [-1.685, 4.642, 17.589], [-2.224, 2.24, 17.566], [1.279, 7.859, 17.542], [-3.0, 8.666, 17.569], [-3.551, 6.26, 17.581], [-4.087, 3.846, 17.578], [-0.599, 9.456, 17.549], [-5.42, 7.868, 17.596], [-5.967, 5.456, 17.599], [-2.474, 11.075, 17.579], [-0.681, 5.676, 19.647], [-1.225, 3.265, 19.666], [-1.756, 0.855, 19.642], [1.721, 6.47, 19.631], [-2.562, 7.277, 19.661], [-3.102, 4.872, 19.668], [-3.627, 2.462, 19.657], [-0.141, 8.083, 19.642], [-4.424, 8.892, 19.661], [-4.966, 6.482, 19.676], [-5.495, 4.071, 19.66], [-2.017, 9.69, 19.655], [1.177, 4.066, 19.666], [0.643, 1.66, 19.658], [-3.894, 11.287, 19.65], [-2.11, 5.902, 21.745], [-2.64, 3.509, 21.756], [0.842, 9.117, 21.727], [0.298, 6.708, 21.735], [-3.99, 7.52, 21.769], [-4.523, 5.102, 21.753], [-5.044, 2.695, 21.744], [-1.575, 8.311, 21.721], [2.168, 5.102, 21.739], [-6.389, 6.719, 21.761], [-6.916, 4.306, 21.719], [-3.441, 9.922, 21.758], [-0.255, 4.304, 21.756], [-0.772, 1.889, 21.735], [2.71, 7.502, 21.714]]}}, {"contact_face": "(100)", "contact_strains_percent": [-1.6, -1.6], "area_angstrom2": 80.6, "formula": "Al41As45Cu106", "electron_barrier_eV": 0.95, "hole_barrier_eV": 1.04, "interface_energy_J_per_m2": 1.4, "k_mesh": [4, 4, 1], "largest_force_eV_per_angstrom": 0.035, "relaxation_settled": true, "thickest_mixed_layer_angstrom": 1.8, "contact_atoms": 106, "contact_atoms_over_3.6_angstrom_from_the_semiconductors": 73, "structure_from_the_learned_potential": {"lattice_angstrom": [[4.014, 8.028, 0.0], [-8.028, 4.014, 0.0], [2.482, -1.464, 39.484]], "species": ["Cu", "Cu", "Cu", "Cu", "Cu", "Cu", "Cu", "Cu", "Cu", "Cu", "Cu", "Cu", "Cu", "Cu", "Cu", "Cu", "Cu", "Cu", "Cu", "Cu", "Al", "Cu", "Cu", "Cu", "Cu", "Cu", "Cu", "As", "As", "As", "As", "As", "Al", "Al", "Al", "Al", "Al", "As", "As", "As", "As", "As", "Al", "Al", "Al", "Al", "Al", "As", "As", "As", "As", "As", "Al", "Al", "Al", "Al", "Al", "As", "As", "As", "As", "As", "Al", "Al", "Al", "Al", "Al", "As", "As", "As", "As", "As", "Al", "Al", "Al", "Al", "Al", "As", "As", "As", "As", "As", "Al", "Al", "Al", "Al", "Al", "As", "As", "As", "As", "As", "Al", "Al", "Al", "Al", "Al", "As", "As", "As", "As", "As", "Al", "Al", "Al", "Al", "Al", "As", "As", "As", "As", "As", "Cu", "Cu", "Cu", "Cu", "Cu", "Cu", "Cu", "Cu", "Cu", "Cu", "Cu", "Cu", "Cu", "Cu", "Cu", "Cu", "Cu", "Cu", "Cu", "Cu", "Cu", "Cu", "Cu", "Cu", "Cu", "Cu", "Cu", "Cu", "Cu", "Cu", "Cu", "Cu", "Cu", "Cu", "Cu", "Cu", "Cu", "Cu", "Cu", "Cu", "Cu", "Cu", "Cu", "Cu", "Cu", "Cu", "Cu", "Cu", "Cu", "Cu", "Cu", "Cu", "Cu", "Cu", "Cu", "Cu", "Cu", "Cu", "Cu", "Cu", "Cu", "Cu", "Cu", "Cu", "Cu", "Cu", "Cu", "Cu", "Cu", "Cu", "Cu", "Cu", "Cu", "Cu", "Cu", "Cu", "Cu", "Cu", "Cu", "Cu"], "cartesian_positions_angstrom": [[0.399, 6.057, -15.23], [0.138, 8.514, -15.22], [0.717, 3.584, -15.204], [-4.22, 2.969, -15.198], [-2.087, 5.72, -15.199], [-4.553, 5.399, -15.173], [-4.872, 7.894, -15.153], [-2.346, 8.219, -15.153], [-1.779, 3.289, -15.148], [-1.413, 0.776, -15.13], [2.876, 6.377, -15.109], [-6.977, 5.12, -15.115], [-2.684, 10.72, -15.097], [-3.425, 6.773, -13.435], [-0.326, 2.291, -13.425], [-0.76, 4.72, -13.398], [-1.212, 9.599, -13.382], [-1.005, 7.18, -13.389], [1.73, 4.947, -13.376], [-2.749, 1.806, -13.378], [-3.741, 9.218, -13.361], [1.427, 7.397, -13.324], [-5.614, 4.038, -13.278], [-5.874, 6.538, -13.213], [-3.203, 4.231, -13.181], [-4.107, 11.84, -13.118], [0.497, 3.79, -11.52], [-4.023, 2.413, -11.453], [0.055, 6.152, -11.446], [-4.043, 5.752, -11.431], [-4.016, 10.25, -11.243], [-0.004, 1.499, -11.248], [-2.004, 6.015, -10.019], [-2.045, 2.003, -9.964], [-6.001, 5.925, -9.94], [-1.966, 10.116, -9.941], [1.991, 6.045, -9.92], [-1.998, 8.038, -8.601], [-6.027, 7.996, -8.578], [-1.972, 4.024, -8.549], [1.948, 8.044, -8.494], [-5.991, 4.006, -8.421], [-4.002, 8.034, -7.143], [0.015, 4.002, -7.105], [3.987, 8.033, -7.085], [-0.039, 8.02, -7.085], [-3.963, 4.018, -7.071], [0.001, 10.03, -5.673], [-4.002, 6.04, -5.69], [-4.022, 10.026, -5.694], [-0.002, 2.009, -5.676], [-0.003, 6.008, -5.684], [2.007, 6.021, -4.257], [-2.007, 2.007, -4.257], [-2.007, 6.021, -4.257], [-2.007, 10.034, -4.257], [-6.021, 6.021, -4.257], [2.007, 8.028, -2.838], [-2.007, 4.014, -2.838], [-2.007, 8.028, -2.838], [-6.021, 4.014, -2.838], [2.007, 4.014, -2.838], [-4.014, 8.028, -1.419], [4.014, 8.028, -1.419], [0.0, 4.014, -1.419], [0.0, 8.028, -1.419], [-4.014, 4.014, -1.419], [-4.014, 10.034, 0.0], [0.0, 2.007, 0.0], [0.0, 6.021, 0.0], [-4.014, 2.007, 0.0], [-4.014, 6.021, 0.0], [-2.007, 6.021, 1.419], [-2.007, 10.034, 1.419], [-6.021, 6.021, 1.419], [2.007, 6.021, 1.419], [-2.007, 2.007, 1.419], [-2.007, 8.028, 2.838], [-6.021, 4.014, 2.838], [2.007, 4.014, 2.838], [2.007, 8.028, 2.838], [-2.007, 4.014, 2.838], [0.0, 4.014, 4.257], [0.0, 8.028, 4.257], [-4.014, 4.014, 4.257], [-4.014, 8.028, 4.257], [0.0, 0.0, 4.257], [-0.006, 6.021, 5.669], [-4.012, 2.005, 5.674], [-4.024, 6.029, 5.696], [-4.015, 10.037, 5.689], [0.016, 1.994, 5.693], [-2.004, 1.969, 7.082], [1.991, 5.997, 7.086], [-2.004, 6.056, 7.091], [-1.998, 10.056, 7.093], [-6.019, 6.015, 7.142], [-1.99, 4.003, 8.43], [-1.983, 8.078, 8.523], [1.983, 7.976, 8.526], [1.987, 4.026, 8.571], [-5.989, 4.004, 8.596], [-3.994, 8.047, 9.929], [-0.066, 3.993, 9.949], [-4.045, 11.962, 9.948], [-3.901, 4.0, 9.954], [-0.001, 8.048, 10.007], [-0.592, 5.995, 11.313], [-3.826, 6.039, 11.308], [-0.245, 1.95, 11.314], [-3.63, 2.05, 11.427], [-3.943, 9.992, 11.479], [-6.018, 5.055, 11.528], [1.712, 5.77, 11.568], [-1.807, 1.542, 13.149], [-2.32, 6.429, 13.219], [-4.545, 3.606, 13.248], [0.427, 4.304, 13.316], [-2.961, 11.412, 13.335], [-2.671, 8.942, 13.372], [-2.062, 3.978, 13.384], [-5.129, 8.587, 13.4], [2.618, 7.086, 13.419], [0.164, 6.761, 13.434], [-4.836, 6.115, 13.438], [0.711, 1.839, 13.456], [-0.256, 9.178, 13.464], [1.217, 8.153, 15.169], [-1.306, 7.812, 15.169], [-3.727, 7.513, 15.173], [-5.91, 4.715, 15.171], [-3.434, 5.033, 15.174], [-0.684, 2.907, 15.178], [-0.371, 0.437, 15.184], [-3.128, 2.588, 15.18], [-0.985, 5.354, 15.184], [-6.218, 7.232, 15.185], [-1.595, 10.306, 15.214], [1.509, 5.664, 15.219], [-4.044, 9.999, 15.231], [-4.516, 3.66, 17.016], [-4.828, 6.126, 16.994], [-1.744, 1.509, 17.014], [-2.054, 3.97, 17.034], [-2.364, 6.433, 17.014], [-2.664, 8.903, 17.031], [-2.981, 11.388, 17.028], [0.725, 1.815, 16.996], [0.413, 4.281, 17.023], [0.104, 6.751, 17.0], [-0.193, 9.215, 17.0], [-5.13, 8.596, 17.028], [2.578, 7.062, 17.028], [-3.444, 5.051, 18.843], [-3.748, 7.512, 18.843], [-0.659, 2.887, 18.843], [-0.971, 5.364, 18.844], [-1.275, 7.827, 18.837], [-1.584, 10.298, 18.839], [-5.91, 4.745, 18.833], [-6.218, 7.207, 18.834], [1.496, 5.669, 18.843], [1.187, 8.137, 18.835], [-3.134, 2.577, 18.844], [-4.055, 9.991, 18.85], [-0.352, 0.424, 18.839], [-2.357, 6.441, 20.671], [-2.657, 8.908, 20.662], [0.415, 4.279, 20.662], [0.106, 6.752, 20.673], [-0.2, 9.215, 20.666], [-4.526, 3.658, 20.665], [-4.83, 6.123, 20.666], [-5.137, 8.597, 20.655], [2.58, 7.061, 20.662], [-1.744, 1.495, 20.659], [-2.053, 3.973, 20.659], [-2.968, 11.382, 20.663], [0.733, 1.804, 20.664], [-1.275, 7.841, 22.521], [-1.578, 10.296, 22.512], [1.496, 5.667, 22.469], [1.188, 8.143, 22.496], [-3.141, 2.574, 22.474], [-3.443, 5.039, 22.486], [-3.738, 7.525, 22.477], [-4.036, 9.989, 22.463], [-0.336, 0.42, 22.486], [-0.67, 2.886, 22.468], [-0.982, 5.365, 22.504], [-5.91, 4.726, 22.513], [-6.223, 7.201, 22.472]]}, "structure_relaxed_in_r2scan": {"lattice_angstrom": [[4.014, 8.028, 0.0], [-8.028, 4.014, 0.0], [2.494, -1.455, 39.456]], "species": ["Cu", "Cu", "Cu", "Cu", "Cu", "Cu", "Cu", "Cu", "Cu", "Cu", "Cu", "Cu", "Cu", "Cu", "Cu", "Cu", "Cu", "Cu", "Cu", "Cu", "Al", "Cu", "Cu", "Cu", "Cu", "Cu", "Cu", "As", "As", "As", "As", "As", "Al", "Al", "Al", "Al", "Al", "As", "As", "As", "As", "As", "Al", "Al", "Al", "Al", "Al", "As", "As", "As", "As", "As", "Al", "Al", "Al", "Al", "Al", "As", "As", "As", "As", "As", "Al", "Al", "Al", "Al", "Al", "As", "As", "As", "As", "As", "Al", "Al", "Al", "Al", "Al", "As", "As", "As", "As", "As", "Al", "Al", "Al", "Al", "Al", "As", "As", "As", "As", "As", "Al", "Al", "Al", "Al", "Al", "As", "As", "As", "As", "As", "Al", "Al", "Al", "Al", "Al", "As", "As", "As", "As", "As", "Cu", "Cu", "Cu", "Cu", "Cu", "Cu", "Cu", "Cu", "Cu", "Cu", "Cu", "Cu", "Cu", "Cu", "Cu", "Cu", "Cu", "Cu", "Cu", "Cu", "Cu", "Cu", "Cu", "Cu", "Cu", "Cu", "Cu", "Cu", "Cu", "Cu", "Cu", "Cu", "Cu", "Cu", "Cu", "Cu", "Cu", "Cu", "Cu", "Cu", "Cu", "Cu", "Cu", "Cu", "Cu", "Cu", "Cu", "Cu", "Cu", "Cu", "Cu", "Cu", "Cu", "Cu", "Cu", "Cu", "Cu", "Cu", "Cu", "Cu", "Cu", "Cu", "Cu", "Cu", "Cu", "Cu", "Cu", "Cu", "Cu", "Cu", "Cu", "Cu", "Cu", "Cu", "Cu", "Cu", "Cu", "Cu", "Cu", "Cu"], "cartesian_positions_angstrom": [[0.38, 6.054, -15.219], [0.129, 8.512, -15.213], [0.709, 3.575, -15.207], [-4.228, 2.963, -15.175], [-2.094, 5.712, -15.19], [-4.554, 5.392, -15.16], [-4.884, 7.881, -15.157], [-2.352, 8.207, -15.147], [-1.792, 3.282, -15.141], [-1.423, 0.766, -15.128], [2.865, 6.369, -15.107], [-6.986, 5.11, -15.113], [-2.694, 10.707, -15.088], [-3.417, 6.758, -13.426], [-0.328, 2.287, -13.427], [-0.77, 4.709, -13.399], [-1.229, 9.588, -13.366], [-0.994, 7.181, -13.375], [1.714, 4.937, -13.392], [-2.762, 1.787, -13.378], [-3.762, 9.184, -13.362], [1.431, 7.391, -13.315], [-5.634, 4.028, -13.288], [-5.876, 6.534, -13.224], [-3.211, 4.218, -13.144], [-4.11, 11.843, -13.102], [0.505, 3.8, -11.526], [-4.019, 2.426, -11.455], [0.062, 6.145, -11.451], [-4.038, 5.78, -11.412], [-4.021, 10.214, -11.243], [0.002, 1.517, -11.239], [-1.987, 6.019, -10.02], [-2.045, 2.014, -9.963], [-5.996, 5.93, -9.937], [-1.97, 10.13, -9.949], [1.984, 6.063, -9.93], [-1.99, 8.047, -8.601], [-6.02, 8.01, -8.574], [-1.979, 4.03, -8.544], [1.956, 8.052, -8.49], [-5.992, 4.013, -8.418], [-3.996, 8.037, -7.149], [0.017, 4.006, -7.114], [3.992, 8.038, -7.085], [-0.037, 8.021, -7.09], [-3.966, 4.018, -7.07], [0.002, 10.028, -5.668], [-4.003, 6.045, -5.685], [-4.019, 10.026, -5.69], [-0.001, 2.016, -5.672], [-0.002, 6.009, -5.68], [2.007, 6.021, -4.257], [-2.007, 2.007, -4.257], [-2.007, 6.021, -4.257], [-2.007, 10.034, -4.257], [-6.021, 6.021, -4.257], [2.007, 8.028, -2.838], [-2.007, 4.014, -2.838], [-2.007, 8.028, -2.838], [-6.021, 4.014, -2.838], [2.007, 4.014, -2.838], [-4.014, 8.028, -1.419], [4.014, 8.028, -1.419], [0.0, 4.014, -1.419], [0.0, 8.028, -1.419], [-4.014, 4.014, -1.419], [-4.014, 10.034, 0.0], [0.0, 2.007, 0.0], [0.0, 6.021, 0.0], [-4.014, 2.007, 0.0], [-4.014, 6.021, 0.0], [-2.007, 6.021, 1.419], [-2.007, 10.034, 1.419], [-6.021, 6.021, 1.419], [2.007, 6.021, 1.419], [-2.007, 2.007, 1.419], [-2.007, 8.028, 2.838], [-6.021, 4.014, 2.838], [2.007, 4.014, 2.838], [2.007, 8.028, 2.838], [-2.007, 4.014, 2.838], [0.0, 4.014, 4.257], [0.0, 8.028, 4.257], [-4.014, 4.014, 4.257], [-4.014, 8.028, 4.257], [0.0, 0.0, 4.257], [-0.006, 6.021, 5.664], [-4.016, 2.004, 5.668], [-4.026, 6.027, 5.692], [-4.02, 10.035, 5.684], [0.018, 1.994, 5.686], [-2.006, 1.964, 7.08], [1.985, 5.996, 7.093], [-2.003, 6.046, 7.093], [-2.002, 10.049, 7.095], [-6.02, 6.008, 7.146], [-1.993, 3.995, 8.429], [-1.986, 8.069, 8.522], [1.979, 7.979, 8.526], [1.982, 4.02, 8.562], [-5.993, 3.994, 8.587], [-4.002, 8.055, 9.934], [-0.071, 3.984, 9.954], [-4.049, 11.948, 9.96], [-3.905, 4.006, 9.956], [-0.004, 8.044, 10.015], [-0.577, 5.986, 11.323], [-3.843, 6.04, 11.289], [-0.249, 1.939, 11.302], [-3.661, 2.056, 11.438], [-3.951, 9.983, 11.483], [-6.019, 5.056, 11.543], [1.722, 5.758, 11.592], [-1.811, 1.541, 13.144], [-2.315, 6.435, 13.208], [-4.536, 3.635, 13.261], [0.427, 4.297, 13.329], [-2.953, 11.41, 13.325], [-2.665, 8.946, 13.36], [-2.052, 3.982, 13.381], [-5.13, 8.603, 13.423], [2.615, 7.09, 13.429], [0.164, 6.763, 13.45], [-4.834, 6.134, 13.434], [0.709, 1.843, 13.458], [-0.251, 9.196, 13.482], [1.222, 8.16, 15.183], [-1.31, 7.821, 15.173], [-3.722, 7.516, 15.174], [-5.904, 4.719, 15.174], [-3.43, 5.039, 15.174], [-0.682, 2.911, 15.181], [-0.368, 0.441, 15.184], [-3.122, 2.592, 15.185], [-0.986, 5.36, 15.184], [-6.217, 7.235, 15.196], [-1.593, 10.314, 15.215], [1.509, 5.668, 15.232], [-4.039, 10.007, 15.228], [-4.513, 3.663, 17.016], [-4.824, 6.127, 16.999], [-1.741, 1.512, 17.018], [-2.052, 3.976, 17.029], [-2.362, 6.439, 17.014], [-2.665, 8.913, 17.029], [-2.979, 11.394, 17.026], [0.731, 1.815, 16.996], [0.414, 4.285, 17.026], [0.103, 6.754, 17.001], [-0.193, 9.216, 17.002], [-5.124, 8.598, 17.026], [2.581, 7.064, 17.033], [-3.441, 5.055, 18.836], [-3.744, 7.517, 18.837], [-0.656, 2.89, 18.835], [-0.971, 5.367, 18.84], [-1.276, 7.829, 18.828], [-1.579, 10.302, 18.83], [-5.907, 4.745, 18.825], [-6.217, 7.21, 18.82], [1.496, 5.671, 18.833], [1.186, 8.137, 18.826], [-3.131, 2.58, 18.839], [-4.053, 9.996, 18.848], [-0.351, 0.426, 18.83], [-2.357, 6.441, 20.668], [-2.652, 8.911, 20.656], [0.416, 4.28, 20.657], [0.107, 6.755, 20.664], [-0.198, 9.219, 20.659], [-4.522, 3.661, 20.658], [-4.83, 6.127, 20.656], [-5.139, 8.601, 20.64], [2.581, 7.064, 20.657], [-1.742, 1.494, 20.648], [-2.051, 3.97, 20.65], [-2.967, 11.384, 20.657], [0.733, 1.807, 20.653], [-1.272, 7.842, 22.506], [-1.576, 10.301, 22.494], [1.497, 5.671, 22.455], [1.188, 8.148, 22.482], [-3.134, 2.575, 22.466], [-3.442, 5.039, 22.47], [-3.739, 7.529, 22.46], [-4.036, 9.987, 22.45], [-0.336, 0.422, 22.47], [-0.671, 2.884, 22.454], [-0.981, 5.365, 22.488], [-5.91, 4.731, 22.492], [-6.222, 7.203, 22.455]]}}], "notes_on_the_results": {"notes": ["in cells 2, 3 and 4 the two interfaces together are rich in the semiconductor's anions, as the search could choose among a face's endings and add atoms; a real contact with fewer to draw on could have another barrier", "the chemical potentials given are in the middle of the range that the two crystals allow; the search could add or remove atoms at those, as if from a reservoir, and the interface energy includes what that gained; had the two crystals been their only source, with pure elements left over, the same cells would give about 1.6 J/m², or less if those elements reacted in turn", "in 1 of its 4 cells the two crystals have mixed, so the interface isn't abrupt: the barrier there is that of the mixed layer found, and not of the contact's own crystal and face, and the interface energy includes the heat of that reaction, as far as this thin cell and short search let it go"]}, "run_times": ["structure search with the learned potential PET-MAD, 4 runs (144 to 193 atoms): 869 to 1,092 s each on 16 vCPUs (AMD EPYC).", "r²SCAN relaxation in our DFT code, 4 runs (144 to 193 atoms): 247 to 408 s each on 16 vCPUs (AMD EPYC).", "r²SCAN single point in our DFT code (144 atoms): 1,607 s on 16 vCPUs (AMD EPYC).", "r²SCAN single point in our DFT code, 3 runs (190 to 193 atoms): 369 to 450 s each on 60 vCPUs (AMD EPYC)."]}